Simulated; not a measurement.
{"title": "The resistivity that dilute Bi adds to Ta", "method": "Plane-wave PAW DFT in our DFT code, at 570 eV with a Fermi–Dirac smearing of 0.1 eV. In a small cell of 64 sites, r²SCAN relaxed each defect from one or more shaken starts with no symmetry, and the lowest end was searched for lower electronic and magnetic states in each functional but LAK, which is run without spin, and only where r²SCAN finds no moment. A moment that gains under 0.01 eV is dropped. That form, and up to two within 0.2 eV of it, were then relaxed with their symmetry held in a large cell of 216 sites at the crystal's own lattice, which chose between them. The resistivity is that of a lone defect in the infinite metal, to all orders in the large cell's self-consistent potential (on 4×4×4 k-points), and is averaged over its equivalent sites and orientations. One at.% is one defect for each 100 of the crystal's atoms. PBEsol, RPBE and LAK take the same structure, scaled to their own volume of the crystal. It's the cold, dilute limit, with no phonons, clusters or Kondo effect, and with no spin–orbit coupling unless that is named.", "our tests": "In our r²SCAN tests on about ten symmetric defects in six good metals, a denser mesh or a smearing of 0.04 eV changed the resistivity by at most 2%, and a cell of half the size by at most 4% (or 5% for one very weak scatterer). On 28 impurities' places, about twice as many fresh starts of the same kinds found nothing lower by more than about 0.01 eV, but other kinds of start often did. The functionals' spread is no bound on the error. Where H, B, C, N, O, F, P, S, Cl or Ar stands for a host atom, it was also searched from farther off that site. That found a lower form or pair at about one site in five, as their records say. Other guests had that search only in a few roomy hosts. About 600 of the searched sites also had a wider search in VASP, which led to a still lower form or pair at about 4% of them, so some of the rest probably have one too.", "lab check": "This method passed its lab check on elemental metals. The main method differed from the measured residual resistivities of 67 solutes and vacancies, in 12 elemental metals, by 30% on average, where our limit for passing is 35%. The 6 vacancies were off by a factor of 1.6 on average (5 too high), and the 12 solutes in cobalt by a factor of 1.6 on average (11 too low). The worst was a magnetic solute, too low by a factor of 4.9 in r²SCAN, but within a quarter in three other functionals. The main method differed from 6 less certain values, among them Ru's only two, by a factor of 2.3 on average. We found no measurement for Rh, Ir or a compound.", "host": {"formula": "Ta", "structure": "bcc", "space group": "Im-3m (229)", "a, b and c in r²SCAN, Å": [3.305, 3.305, 3.305]}, "defects": [{"defect": "Bi on the Ta site", "the added resistivity in the dilute limit, in µΩ·cm per at.%, as a mean over directions": {"r²SCAN": 7.58, "PBEsol": 7.05, "RPBE": 7.57, "LAK": 8.76}, "the methods' range, as % of their mean": 22, "that resistivity from the small cell, in r²SCAN": {"relaxed": 7.2, "with the host's atoms left on their sites": 5.62, "relaxed, with spin–orbit coupling": 7.33}, "the relaxed defect, in r²SCAN": {"nearest atoms' distances from it, Å (and those of their sites in the perfect crystal)": ["8 Ta at 2.98 (2.86)", "6 Ta at 3.33 (3.31)"], "largest move of a host atom, Å": 0.11, "swelling of the crystal at a fixed number of sites, Å³, from the stress": 6.3, "Bader charge, e": -0.86}, "search": {"starts": 1}}], "series": ["The resistivity of Bi in place of an atom in conductors for wiring", "The resistivity of foreign atoms on the Ta site of Ta"], "structures, in r²SCAN": {"crystal": {"primitive vectors, Å": [[-1.6527, 1.6527, 1.6527], [1.6527, -1.6527, 1.6527], [1.6527, 1.6527, -1.6527]], "atoms, Å": ["Ta 0 0 0"], "supercell, in primitive vectors": [[6, 0, 0], [0, 6, 0], [0, 0, 6]]}, "Bi on the Ta site": {"place in the crystal, Å": [0.0, 0.0, 0.0], "nearest atoms, from there": ["Bi 0 0 0", "Ta 1.718 1.718 -1.718", "Ta -1.718 -1.718 1.718", "Ta 1.718 -1.718 1.718", "Ta -1.718 1.718 -1.718", "Ta -1.718 1.718 1.718", "Ta 1.718 1.718 1.718", "Ta 1.718 -1.718 -1.718", "Ta -1.718 -1.718 -1.718", "Ta 3.327 0 0", "Ta -3.327 0 0", "Ta 0 3.327 0", "Ta 0 0 3.327", "Ta 0 -3.327 0", "Ta 0 0 -3.327", "Ta 0 -3.312 3.312", "Ta 0 3.312 -3.312", "Ta -3.312 0 3.312", "Ta 3.312 3.312 0", "Ta 3.312 0 3.312", "Ta -3.312 3.312 0", "Ta 0 3.312 3.312", "Ta 0 -3.312 -3.312", "Ta 3.312 0 -3.312", "Ta 3.312 -3.312 0", "Ta -3.312 0 -3.312", "Ta -3.312 -3.312 0"]}}, "run_times": ["r²SCAN relaxation of the perfect crystal in our DFT code (1 atoms): 8 s on 8 vCPUs (AMD EPYC).", "r²SCAN relaxations from several starts, without symmetry, in our DFT code (64 atoms): 1,906 s on 16 vCPUs (Intel Xeon 6975P-C).", "r²SCAN search for lower electronic states in our DFT code (64 atoms): 1,514 s on 16 vCPUs (AMD EPYC).", "PBEsol stresses of the perfect crystal, for its volume, in our DFT code (1 atoms): 8 s on 8 vCPUs (AMD EPYC).", "PBEsol search for lower electronic states in our DFT code (64 atoms): 1,326 s on 16 vCPUs (Intel Xeon).", "RPBE stresses of the perfect crystal, for its volume, in our DFT code (1 atoms): 8 s on 8 vCPUs (AMD EPYC).", "RPBE search for lower electronic states in our DFT code, in which at least one calculation stopped for want of memory: 1,216 s on 16 vCPUs (AMD EPYC 9755).", "RPBE search for lower electronic states in our DFT code (64 atoms): 29 s on one H100.", "r²SCAN relaxation in our DFT code (216 atoms): 307 s on 16 vCPUs (AMD EPYC).", "r²SCAN residual resistivity in our DFT code, in which at least one calculation stopped for want of memory: 631 s on 16 vCPUs (Intel Xeon 6975P-C).", "r²SCAN residual resistivity in our DFT code (216 atoms): 48 s on one H100.", "PBEsol residual resistivity in our DFT code, in which at least one calculation stopped for want of memory: 595 s on 16 vCPUs (Intel Xeon 6975P-C).", "PBEsol residual resistivity in our DFT code (216 atoms): 30 s on one H100.", "RPBE residual resistivity in our DFT code, in which at least one calculation stopped for want of memory: 582 s on 16 vCPUs (Intel Xeon 6975P-C).", "RPBE residual resistivity in our DFT code (216 atoms): 42 s on one H100.", "LAK stresses of the perfect crystal, for its volume, in our DFT code (1 atoms): 8 s on 8 vCPUs (AMD EPYC).", "LAK residual resistivity in our DFT code, in which at least one calculation stopped for want of memory: 254 s on 16 vCPUs (Intel Xeon 6975P-C).", "LAK residual resistivity in our DFT code (216 atoms): 41 s on one H100.", "r²SCAN residual resistivity in our DFT code, 2 runs (64 atoms): 139 to 267 s each on 16 vCPUs (Intel Xeon, Intel Xeon 6975P-C).", "r²SCAN+SOC residual resistivity in our DFT code (64 atoms): 1,363 s on 16 vCPUs (Intel Xeon Platinum 8488C).", "r²SCAN single point on the perfect supercell in our DFT code, 2 runs (64 to 216 atoms): 75 to 311 s each on 16 vCPUs (Intel Xeon, Intel Xeon 6975P-C).", "PBEsol single point on the perfect supercell in our DFT code (216 atoms): 241 s on 16 vCPUs (Intel Xeon 6975P-C).", "RPBE single point on the perfect supercell in our DFT code (216 atoms): 141 s on 16 vCPUs (AMD EPYC).", "r²SCAN stresses of the perfect crystal, for its volume, in our DFT code (1 atoms): 9 s on 8 vCPUs (AMD EPYC)."]}